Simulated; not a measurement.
{"formula": "KMnF3", "space_group": "Pm-3m", "property": "relaxed structure and ground state", "method": {"name": "r²SCAN+D4", "program": "dft", "in_general": "The crystal is relaxed with density functional theory in a plane-wave PAW code, using r²SCAN+D4, with spin. That is r²SCAN, a meta-GGA functional, with the D4 correction for dispersion forces. DFT starts from a learned potential's guess (PET-MAD or PET-OMat) where that lies near the starting structure, and from the starting structure too where the guess goes far. A few collinear magnetic orders are tried wherever a moment survives, and the relaxation keeps the starting symmetry unless such an order lowers it. All this is at 0 K, for perfectly ordered crystals, without zero-point energy, spin–orbit coupling or a Hubbard U. D4 adds an attraction between pairs of atoms, whose strength goes by their elements, their numbers of neighbours and their estimated charges, and a term for triples. For many elements the pairs' strength can change abruptly with the number of neighbours, which put steps of up to 40 meV per atom in the energies of their measured crystals as we scaled the cells. Such steps turned up with Be, Na, Mg, K, Ca, Cr, Mn, Fe, Co, Ni, Rb, Sr, Tc, Ru, Pd, In, Sn, Cs, Ba, Eu, Re, Os, Tl and Pb, though seldom with some of them. Smaller ones, of up to about 7 meV per atom, also turned up with some of the other elements, most often Mo and W."}, "notes": ["The dispersion term of r²SCAN+D4 can change abruptly with an atom's number of neighbours. As we scaled measured crystals' cells, this put steps of up to 12 meV per atom in the energies of some with K, and of up to 36 meV per atom in the energies of some with Mn. We didn't check this crystal or its elements' references for such a step. One could make its cell and energy wrong."], "values": {"volume_Å3_per_atom": 14.6, "density_g_per_cm3": 3.44, "formation_energy_eV_per_atom": -3.013, "band_gap_eV": 3.32, "least_direct_gap_eV": 3.44, "magnetic_order": "antiferromagnetic", "net_spin_moment_μB_per_formula_unit": 0.0, "largest_atomic_spin_moment_μB": 4.19}, "structure": {"cell": {"a": 4.179}, "sites": [["K", "1a", 0, 0, 0], ["Mn", "1b", 0.5, 0.5, 0.5], ["F", "3c", 0, 0.5, 0.5]], "relaxed_in": "r²SCAN+D4", "starting_structure": "a measured one from the Crystallography Open Database", "before_relaxation": {"space_group": "Pm-3m", "cell": {"a": 4.189}, "sites": [["K", "1a", 0, 0, 0], ["Mn", "1b", 0.5, 0.5, 0.5], ["F", "3c", 0, 0.5, 0.5]]}}, "measured": ["Measured at 298 K: a = 4.189 Å (Ivanov et al., Acta Crystallographica B, 2004; COD 2102562). The relaxed volume is 0.7% smaller."], "notes_on_the_results": {"notes": ["Relaxed KMnF₃: space group Pm-3m, 5 atoms in the primitive cell, 14.60 Å³ per atom, 3.44 g/cm³", "Neighbours: K has 12 F at 2.95 Å [KF₁₂ cuboctahedron]. Mn has 6 F at 2.09 Å [MnF₆ octahedron]. F has 2 Mn at 2.09 Å (180° apart) and 4 K at 2.95 Å. The shortest K–Mn distance is 3.62 Å.", "Formation energy: −3.013 eV per atom, from bcc K (space group Im-3m), antiferromagnetic δ-Mn (space group Im-3m, not its usual form) and F₂ molecules.", "Magnetism: antiferromagnetic, with no net moment. Spins are opposed in all of the Mn–Mn pairs at 4.18 Å and in none at 5.91 Å. The spins form alternating (111) layers, 2.4 Å apart. The pairs that F bridges at over 140° are Mn–F–Mn at 4.18 Å (180°), all opposed. The moments within atomic spheres, whose radii are about 0.4 of each atom's shortest bond and so grow with it, are Mn ±4.19 μB.", "This is the lowest state found from four collinear starts. On the structure relaxed from parallel spins, rougher runs with fewer k-points give the states these energies in meV per Mn, by the share of Mn–Mn pairs that are opposed: this order (all at 4.18 Å), −54; 2/3 at 4.18 Å, −37; 1/3 at 4.18 Å, −19.2; parallel, 0. With the full k-points, and relaxed only where that promised a gain, this state lies 53 meV per Mn below parallel spins. This order promised next to none, so its structure is the one to which the parallel start relaxed.", "Band gap (r²SCAN+D4): 3.32 eV, indirect. The least direct gap is 3.44 eV. That is in the zone of the magnetic cell, which is twice as large as the crystal's primitive cell and folds its bands."]}, "run_times": {"this_calculation": ["r²SCAN+D4 single point, 9 runs (spin-polarised): from 4 s (5 atoms, 128 k-points) to 20 s (10 atoms, 54 k-points, light settings) on 4 vCPUs, summing to 98 s.", "r²SCAN+D4 relaxation (5 atoms, 128 k-points, spin-polarised, 5 steps): 6 s on 4 vCPUs (AMD EPYC).", "r²SCAN+D4 single point with band energies, 2 runs (10 atoms, 7×7×7 k-mesh, spin-polarised): 6 s (bands at 12 k-points) and 9 s (bands at 33 k-points) on 4 vCPUs (AMD EPYC).", "Together these used 7.9 vCPU-minutes."]}}